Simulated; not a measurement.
{"formula": "Zr2Ni3Ga", "space_group": "P6_3/mmc", "property": "Bader charges", "method": {"name": "r²SCAN, with Bader's analysis of the density", "program": "our DFT code", "known_error": "In our tests on over 100 crystals, our DFT code's and VASP's mean charges of an element differed by 0.01 e in the median, and by about 0.3 e at most, in perchlorates, where our DFT code's match a calculation with all the electrons."}, "notes": ["A Bader charge is not an oxidation state: in a salt it's usually smaller, and in an alloy it also counts how the atoms share the space.", "Our own script averages the atoms' charges, and gives any maximum of the density on a bond between two like atoms of a non-metal or metalloid to those atoms.", "Electrons between the atoms, as in an electride, count as an atom's unless the density has a maximum there."], "values": {"mean_charges_e": {"Zr": 1.4, "Ni": -0.79, "Ga": -0.44}, "mean_basin_volumes_Å3": {"Zr": 14.2, "Ni": 14.4, "Ga": 14.8}}, "structure": {"cell": {"a": 5.027, "c": 7.895}, "sites": [["Zr", "4f", "1/3", "2/3", 0.0564], ["Ni", "6h", 0.8297, 0.6594, 0.25], ["Ga", "2a", 0, 0, 0]], "relaxed_in": "r²SCAN", "starting_structure": "a calculated one from the Alexandria database"}, "ground_state": {"method": "r²SCAN", "program": "our DFT code", "energy_above_hull_meV_per_atom": 54, "magnetic_order": "none"}, "run_times": {"this_property": ["Our DFT code, r²SCAN single point with Bader charges (12 atoms, 700 k-points): 30 s on 4 vCPUs (AMD EPYC)."]}}